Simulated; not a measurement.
{"formula": "Li2TlScI6", "space_group": "R3", "property": "relaxed structure and formation energy", "method": {"name": "r²SCAN+rVV10", "program": "our DFT code"}, "notes": ["A learned potential took the relaxation's first steps, and DFT finished it. No distortion of lower symmetry was looked for, except any that an order of spins or orbitals brings, so the crystal may be unstable against one.", "The values with spin–orbit coupling rest on a further run, with no atom moved. All the others leave it out. In our tests on six compounds, our DFT code and VASP differed by 0.01 eV per atom on average in the coupling's effect on the formation energy.", "The hull is built from a list of measured and predicted phases of these elements, in the same method. Most of those were relaxed by a learned potential and then loosely by DFT, which in a few left the potential's cell as it was.", "In our tests the cohesive energies of 22 transition metals missed by 0.4 eV per atom on average, and a compound carries its elements' errors in proportion.", "Without spin–orbit coupling, which lowers free atoms of Tl, Pb, Bi and Po, the cohesive energy is too high.", "A label such as Li1 counts that element's sites, in the structure's order.", "The formation energy is relative to bcc Li, hcp Tl, hcp Sc (ferromagnetic in r²SCAN+rVV10, unlike the real metal; the moments lower that metal by about 40 meV per Sc atom) and solid I₂.", "Our list of phases has no other structure of this formula, so none was compared.", "The gap of a halide in r²SCAN+rVV10 is typically 25 to 35% too narrow, by our tests.", "With spin–orbit coupling a gap in r²SCAN+rVV10 is usually too narrow, so it needn't be nearer the real one than the gap without."], "structure": {"cell": {"a": 7.591, "c": 21.083}, "sites": [["Li", "3a", 0, 0, 0], ["Li", "3a", 0, 0, 0.4878], ["Tl", "3a", 0, 0, 0.1858], ["Sc", "3a", 0, 0, 0.6712], ["I", "9b", 0.0088, 0.609, 0.253], ["I", "9b", 0.0136, 0.3372, 0.41]], "relaxed_in": "r²SCAN+rVV10", "before_relaxation": {"source": "a calculated one from the Alexandria database", "space_group": "R3", "cell": {"a": 7.703, "c": 21.426}, "sites": [["Li", "3a", 0, 0, 0], ["Li", "3a", 0, 0, 0.4907], ["Tl", "3a", 0, 0, 0.1872], ["Sc", "3a", 0, 0, 0.6737], ["I", "9b", 0.0128, 0.6098, 0.2554], ["I", "9b", 0.0151, 0.34, 0.4111]]}}, "values": {"formation_energy_eV_per_atom": -1.221, "energy_above_hull_meV_per_atom": 46, "cohesive_energy_eV_per_atom": 3.07, "band_gap_eV": 2.2, "gap_is_direct": false, "least_direct_gap_eV": 2.3, "density_g_per_cm3": 4.85, "volume_Å3_per_atom": 35.07, "magnetic_order": "none", "formation_energy_with_spin_orbit_eV_per_atom": -1.192, "band_gap_with_spin_orbit_eV": 2.04, "least_direct_gap_with_spin_orbit_eV": 2.15, "dimensions_of_bonding": 3, "is_polar": true, "nearest_neighbours_Å": {"Sc–I": 2.9, "Li–I": 2.93, "Tl–I": 3.32}, "neighbours": {"Li1": "6 I (3 at 2.93 and 3 at 3.08 Å) [LiI₆ octahedron, angles 81 to 95°]", "Li2": "6 I (3 at 3.00 and 3 at 3.08 Å) [LiI₆ octahedron, angles 80 to 100°]", "Tl": "6 I (3 at 3.32 and 3 at 3.49 Å) [TlI₆ octahedron, angles 81 to 103°]", "Sc": "6 I at 2.90 Å [ScI₆ octahedron, angles 85 to 95°]", "I1": "1 Sc at 2.90 Å, 2 Li at 2.93 and 3.08 Å and 1 Tl at 3.32 Å", "I2": "1 Sc at 2.90 Å, 2 Li at 3.00 and 3.08 Å and 1 Tl at 3.49 Å"}, "shortest_distances_of_other_pairs_Å": {"Li–Sc": 3.87, "Li–Tl": 3.92}, "lowest_mixture_of_other_formulas": [{"formula": "LiI", "space_group": "Fm-3m", "share_of_atoms": 0.4, "formation_energy_eV_per_atom": -1.365, "structure_is_from": "the Materials Project"}, {"formula": "Tl3ScI6", "space_group": "P2_1/c", "share_of_atoms": 0.333, "formation_energy_eV_per_atom": -1.013, "structure_is_by_analogy": true}, {"formula": "ScI3", "space_group": "R-3", "share_of_atoms": 0.267, "formation_energy_eV_per_atom": -1.437, "structure_is_by_analogy": true}], "energy_above_that_mixture_meV_per_atom": 46}, "notes_on_the_results": {"notes": ["Through its 6 I, Li1 shares a face with 1 Tl, edges with 3 Sc, and corners with 6 Li (Li–I–Li 128 to 148°) and 3 Tl. Through its 6 I, Li2 shares a face with 1 Sc, edges with 3 Tl, and corners with 6 Li (Li–I–Li 128 to 148°) and 3 Sc. Through its 6 I, Tl shares a face with 1 Li, edges with 3 Li, and corners with 3 Li and 6 Sc. Through its 6 I, Sc shares a face with 1 Li, edges with 3 Li, and corners with 3 Li and 6 Tl.", "No moments survive from a start with parallel spins.", "The band gap is indirect, from a point near k = (0.24, −0.1, 0.08) to the zone-boundary point k = (0.5, 0, 0.5). The least direct gap lies at a point near k = (0.24, −0.14, 0.17). Here k is in the reciprocal axes of the conventional cell."], "on_the_method": {"known_error": "On compounds with a large volume per atom in our tests, it missed measured formation enthalpies by 0.06 eV per atom and volumes by 1.7% on average. Its competing phases and elements may have used any of our builds. Put on one zero, their energies agreed within 0.13 meV per atom in nine of ten, but about one magnetic run in fifty ended in another state."}}, "run_times": {"relaxation_and_ground_state": ["The learned potential PET-MAD, first guess at the structure, which DFT may not use (10 atoms): 14 s on 4 vCPUs (AMD EPYC).", "Our DFT code, r²SCAN+rVV10 single point, 2 runs (10 atoms): 12 s (25 k-points) and 24 s (3×3×3 k-mesh, spin-polarised) on 4 vCPUs (Intel Xeon).", "Our DFT code, r²SCAN+rVV10 relaxation (10 atoms, 3×3×3 k-mesh, 8 steps): 25 s on 4 vCPUs (Intel Xeon).", "Our DFT code, r²SCAN+rVV10 relaxation (10 atoms, 5×5×5 k-mesh, 2 steps): 10 s on 16 vCPUs (Intel Xeon).", "Our DFT code, r²SCAN+rVV10 single point with band energies, 2 runs (10 atoms, 3×3×3 k-mesh): 7 s (bands at 38 k-points) and 15 s (bands at 52 k-points) on 16 vCPUs (Intel Xeon).", "Our DFT code, r²SCAN+rVV10 single point with band energies (10 atoms, 3×3×3 k-mesh, bands at 15 k-points): 11 s on 4 vCPUs (Intel Xeon).", "Our DFT code, r²SCAN+rVV10+SOC single point with band energies, 2 runs (10 atoms, 25 k-points): 13 s (with a search for the band edges over many further k-points) and 22 s (bands at 12 k-points) on 16 vCPUs (Intel Xeon).", "Together these used 24 vCPU-minutes."]}}